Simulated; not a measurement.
{"formula": "CdC4N2H4Cl2", "space_group": "C2/m", "property": "point defect", "of": {"defect": "C vacancy"}, "method": {"name": "DD-RSH-CAM supercell at one k-point, with the atoms held where r²SCAN+rVV10 left them after a search in PBEsol, and corrected for its size", "program": "VASP 6.6.1, with our DFT code for the band gap and the permittivities, and pydefect 0.10.1 for the correction"}, "notes": ["Charges from +2 to −2 were calculated, in a supercell of 78 atoms whose images lie 9.9 Å apart. There, at one mean-value k-point, away from Γ, VASP relaxed nine defect structures with PBEsol, and then, with r²SCAN+rVV10, the best at each charge that the defect held. A relaxation stops, often at its first step in the second functional, once it is predicted to gain under 4 meV more in the first or 8 meV in the second, and that gain is counted. One that runs out of steps may have up to 50 meV left. The size correction (after Kumagai and Oba) uses a static permittivity of 4.3 to 5.3 by axis.", "Only the nearest neighbours are listed, so longer bonds may be left out.", "The remaining notes are on the crystal's structure and ground state.", "The gap in r²SCAN+rVV10 is typically 20 to 30% too narrow, by our tests."], "caution": "Some of these results are doubtful; see the notes after them.", "structure": {"cell": {"a": 11.722, "b": 7.524, "c": 3.725, "beta": 94.37}, "sites": [["Cd", "2a", 0, 0, 0], ["C", "8j", 0.0912, 0.4078, 0.9104], ["N", "4g", 0, 0.3164, 0], ["H", "8j", 0.1647, 0.3332, 0.8348], ["Cl", "4i", 0.1578, 0, 0.537]], "relaxed_in": "r²SCAN+rVV10", "starting_structure": "a measured one from the Crystallography Open Database"}, "values": {"host_band_gap_eV": 5.73, "stable_charges": [2, 1, 0, -1], "transition_levels": [{"charges": "+2/+1", "above_valence_band_eV": 1.15, "below_conduction_band_eV": 4.58}, {"charges": "+1/0", "above_valence_band_eV": 2.97, "below_conduction_band_eV": 2.76}, {"charges": "0/-1", "above_valence_band_eV": 4.39, "below_conduction_band_eV": 1.34}]}, "ground_state": {"method": "r²SCAN+rVV10", "program": "our DFT code", "energy_above_hull_meV_per_atom": 196, "magnetic_order": "none"}, "notes_on_the_results": {"notes": ["VASP then ran DD-RSH-CAM on five of the defect's structures and on the perfect cell, with the atoms held. Those are the states that were stable in r²SCAN or might become so, and the hybrid hasn't tested any other charge. The valence-band top is the perfect cell's highest level, moved by r²SCAN's step from its k-point to the true top, and the gap of 5.7 eV is DD-RSH-CAM's by our DFT code. DD-RSH-CAM's share of exact exchange falls from 100% at short range to 32% at long range, which is the inverse of the crystal's electronic permittivity, and is half way between at 0.4 Å.", "As the Fermi level rises through the gap, the defect's charge goes from +2 to +1, then 0, then −1. (+2/+1) lies 1.15 eV above the valence-band top and 4.58 eV below the conduction-band bottom. (+1/0) lies 2.97 eV above the valence-band top and 2.76 eV below the conduction-band bottom. (0/−1) lies 4.39 eV above the valence-band top and 1.34 eV below the conduction-band bottom.", "Counting from the valence-band top, the study from r²SCAN+rVV10's energies, in HSE06's gap of 3.8 eV, has (+2/+1) at 0.22 eV; (+1/0) at 1.59 eV; (0/−1) at 3.30 eV. That puts (+2/+1) 3.63 eV, (+1/0) 2.26 eV and (0/−1) 0.55 eV below HSE06's conduction-band bottom.", "At a charge of 0, one H atom nearby moves 1.1 Å, into the empty site, and then has 1 N at 1.02 Å, while one other H atom moves 0.6 Å. At a charge of −1, with one unpaired electron and 73% of the atoms' spin on one N and two C, one H atom nearby moves 1.3 Å, into the empty site, and then has 1 C at 1.09 Å. At a charge of +1, with one unpaired electron and 84% of the atoms' spin on two C and two N, one Cl atom nearby moves 1.1 Å towards the site, and then has 1 C at 1.72 Å, and 4 atoms have between them formed 1 H–N bond of 1.02 Å and 1 C–Cl bond of 1.72 Å. At a charge of +2, one H atom nearby moves 1.2 Å, and then has 1 C at 1.10 Å, while 2 other H atoms move 0.6 to 1.1 Å, and 4 atoms have between them formed 1 H–N bond of 1.03 Å and 1 C–Cl bond of 1.69 Å.", "At a charge of 0, DD-RSH-CAM leaves a force of 1.9 eV/Å, net of any in the perfect cell, on an atom, so that state might gain up to some tenths of an eV by relaxing."], "on_the_method": {"known_error": "This sort of defect wasn't checked systematically, but donors' levels deeper than 0.1 eV were 0.4 eV from measured ones on average, and anion vacancies' 0.2 eV."}}, "run_times": {"this_property": ["Our DFT code, r²SCAN DFPT permittivity and Born charges with their ground state (13 atoms, 54 k-points, further k-points of its own for the field's response): 9 s on 16 vCPUs (AMD EPYC).", "Our DFT code, RPA@r²SCAN dielectric matrix at one q-point with its ground state (13 atoms, 3 k-points, 683 empty bands, 150 eV screening cutoff): 6 s on 16 vCPUs (AMD EPYC).", "Our DFT code, DD-RSH-CAM single point (13 atoms, 54 k-points): 16 s on 16 vCPUs (AMD EPYC).", "Our DFT code, DD-RSH-CAM's screened stand-in single point with band energies (13 atoms, 54 k-points, bands at 4 k-points): 89 s on 16 vCPUs (Intel Xeon).", "Our DFT code, r²SCAN single point, 2 runs (13 atoms): 7 s (54 k-points) and 14 s (240 k-points) on 4 vCPUs (AMD EPYC).", "Our DFT code, r²SCAN single point with band energies (13 atoms, 54 k-points, bands at 118 k-points): 6 s on 16 vCPUs (AMD EPYC).", "Our DFT code, r²SCAN single point with band energies, 2 runs (13 atoms, 54 k-points): 6 s (bands at 35 k-points) and 6 s (bands at 15 k-points) on 4 vCPUs (AMD EPYC).", "Our DFT code, HSE06 single point with band energies (13 atoms, 54 k-points, bands at 4 k-points): 40 s on 16 vCPUs (Intel Xeon).", "Our DFT code, r²SCAN single point with band energies (13 atoms, 135 k-points, bands at 4 k-points): 11 s on 4 vCPUs (AMD EPYC).", "Our DFT code, r²SCAN DFPT Γ-point phonons, permittivity and Born charges with their ground state (13 atoms, 54 k-points, further k-points of its own for the field's response): 19 s on 16 vCPUs (AMD EPYC).", "pydefect, finite-size charge corrections, 18 runs: 2 to 4 s each on 4 vCPUs, summing to 49 s.", "Its runs, timed or not, include those on the perfect crystal, and the semilocal search for the defect's structures."]}}